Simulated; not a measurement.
{"material": "amorphous La₆₉Hf₁₈Si₁₃ oxide", "family": "amorphous high-κ oxides", "design": {"base": "La", "second": "Si", "second_percent": 13, "third": "Hf", "third_percent": 18, "fourth": null, "fourth_percent": 0, "nitrogen": 0}, "nominal_atomic_percent": {"Hf": 6.78, "La": 25.99, "O": 62.34, "Si": 4.9}, "method": "The learned potential PET-MAD-S 1.6 cooled 6 melts of about 100 atoms (starting temperature 3500 to 4000 K) at 79 to 230 K/ps, with its pressure corrected to DFT's, to 45% of their starting temperature, and then to 300 K in a few ps. r²SCAN+rVV10 then relaxed each glass's atoms and volume at 0 K. Springs kept the hot anions from pairing. So fast a quench leaves more disorder than a real glass has, and the composition may really crystallise or unmix. VASP then calculated the cells in r²SCAN+rVV10 at one k-point, without spin. A learned potential proposes how the ions follow a strain or a field, and directions in which it slides are pinned. That can leave one cell's modulus a fifth too high. The moduli are Voigt's averages, an upper bound. Neighbours are counted within 1.32 times the cation's usual distance to its three nearest anions, and their means are over the cations. The mean bond length averages each kind of bond's median. The formation energy is from the elements' crystals and molecules, with no correction. The electrons' responses are plain r²SCAN's. The spectrum is of independent electrons on a finer mesh, with the empty bands raised by HSE06's shift. Tauc's line is fitted where α is 30,000 to 200,000 per cm, and no gap is given where it ends well below the cells' lowest transitions. The index is at 633 nm, from ε∞ in a finite field, with that spectrum's dispersion.", "check_against_measurements": {"summary": "Against measurements on dense films and bulk glasses of oxides and oxynitrides, this method's mean error, and its root-mean-square error in a change, were: density 1% low and 5% (45 cases); Young's modulus 18% low and 21% (29 cases); index 1% high and 3% (34 cases); dielectric constant κ 3% low and 37% (76 cases); Tauc gap 13% low and 23% (31 cases, and 1 with no value). Over amorphous materials of all sorts, they were 1% high and 2% for 50 bond lengths, and 1% high and 13% for 53 coordination numbers. No formation energy or thermal conductivity was compared.", "properties": {"density": {"bar": "met", "least_change_taken_as_resolved": "12%"}, "Young's modulus": {"bar": "missed, with an error in a change of 21% (23% among films), against a bar of 11% and 64% for predicting no change", "least_change_taken_as_resolved": "26%"}, "refractive index": {"bar": "missed, with an error in a change of 4.1% among films, against a bar of 3.5% and 19% for predicting no change", "least_change_taken_as_resolved": "7%"}, "dielectric constant κ": {"bar": "missed, with an error in a change of 37% (45% among films), against a bar of 15% and 90% for predicting no change", "least_change_taken_as_resolved": "57%"}, "Tauc gap": {"bar": "missed, with an error in a change of 23%, against a bar of 9% and 39% for predicting no change", "least_change_taken_as_resolved": "26%"}, "mean bond length": {"bar": "missed, with an error in a change of 2.7% among films, against a bar of 2% and 22% for predicting no change", "least_change_taken_as_resolved": "4%"}, "mean coordination number": {"bar": "missed, with an error in a change of 13% (15% among films), against a bar of 10% and 69% for predicting no change", "least_change_taken_as_resolved": "17%"}}}, "known_limit": "In the comparison with measurements, five of nine films with much La or Zr had a calculated κ of 1.6 to 1.8 times the measured one, though two of LaLuO₃ had a third too little. So a rise in κ that comes from adding either may not be real.", "density_g_per_cm3": {"mean": 6.44, "standard_error": 0.056, "cells": 6}, "youngs_modulus_gpa": {"mean": 91.597, "standard_error": 3.481, "cells": 6}, "refractive_index": {"mean": 2.005, "standard_error": 0.01, "cells": 4}, "static_dielectric_constant": {"mean": 21.38, "standard_error": 1.16, "cells": 4}, "tauc_gap_ev": {"mean": 5.367, "standard_error": 0.045, "cells": 4}, "mean_coordination": {"mean": 6.396, "standard_error": 0.061, "cells": 6}, "mean_bond_length_angstrom": {"mean": 2.357, "standard_error": 0.006, "cells": 6}, "formation_energy_ev_per_atom": {"mean": -3.662, "standard_error": 0.007, "cells": 6}, "neighbours": {"Hf": {"O": {"number": 5.78, "median_distance_angstrom": 2.081}}, "La": {"O": {"number": 7.019, "median_distance_angstrom": 2.496}}, "O": {"Hf": {"number": 0.63, "median_distance_angstrom": 2.081}, "La": {"number": 2.912, "median_distance_angstrom": 2.496}, "Si": {"number": 0.319, "median_distance_angstrom": 1.634}}, "Si": {"O": {"number": 4.0, "median_distance_angstrom": 1.634}}}, "spectrum": {"note": "Near and below the gap it includes the defect states that so fast a quench leaves.", "photon_energy_ev": [4.4, 4.9, 5.4, 5.9, 6.4, 6.9, 7.4, 7.9, 8.4], "epsilon_2": [0.0, 0.0, 0.039, 0.41, 1.383, 3.068, 4.232, 4.284, 4.196]}, "notes_on_the_results": {"remarks": ["1 of the 6 melts showed Bragg peaks at first, and ended amorphous only when cooled again, faster.", "HSE06's highest filled and lowest empty levels at Γ, which may be a defect's, lie 5.35, 5.20, 5.05, 5.20 eV apart in the cells. It puts the six levels on each side of the gap 1.13 eV further apart, on average, than r²SCAN does.", "Tauc's line is fitted to the cells' mean r²SCAN spectrum of independent electrons, raised by that much, where α is 30,000 to 200,000 cm⁻¹. α first reaches 10,000 cm⁻¹ at 5.60 eV and 100,000 cm⁻¹ at 6.15 eV.", "The cells' own indices are 1.988, 2.015, 2.028, 1.990, and those cells' mean density is 6.378 g/cm³."]}, "run_times": ["melt and quench on the learned potential PET-MAD-S 1.6 (with VASP's single points, to correct its pressure), 6 runs (98 to 101 atoms): 3,596 to 10,322 s each on 4 vCPUs (Intel Xeon).", "r²SCAN+rVV10 relaxation in VASP, 6 runs (98 to 101 atoms): 608 to 4,588 s each on 16 vCPUs (AMD EPYC).", "r²SCAN response to a field in VASP, 4 runs (98 to 101 atoms): 3,621 to 5,949 s each on 16 vCPUs (AMD EPYC).", "r²SCAN+rVV10 force constants in VASP, 4 runs (98 to 101 atoms): 943 to 1,895 s each on 16 vCPUs (AMD EPYC, Intel Xeon).", "r²SCAN+rVV10 elastic constants in VASP, 6 runs (98 to 101 atoms): 2,338 to 4,391 s each on 16 vCPUs (AMD EPYC).", "HSE06 levels in VASP, 4 runs (98 to 101 atoms): 601 to 1,338 s each on 16 vCPUs (AMD EPYC, Intel Xeon).", "r²SCAN optical spectrum in VASP, 4 runs (98 to 101 atoms): 1,525 to 1,912 s each on 16 vCPUs (AMD EPYC)."]}